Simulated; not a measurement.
{"formula": "PbTe", "space_group": "Fm-3m", "property": "point defect", "of": {"defect": "I on Te's site"}, "method": {"name": "HSE06 supercell at one k-point, with the atoms held where r²SCAN+rVV10 left them after a search in PBEsol, and corrected for its size", "program": "VASP 6.6.1, with our DFT code for the band gap and the permittivities, and pydefect 0.10.1 for the correction", "known_error": "Twenty donors' levels were 0.13 eV from measured ones on average, but the eight deeper than 0.1 eV were 0.3 off and the worst 1.2."}, "notes": ["Charges from +1 to −1 were calculated, in a supercell of 54 atoms whose images lie 13.8 Å apart. There, at one mean-value k-point, away from Γ, VASP relaxed nine defect structures with PBEsol, and then, with r²SCAN+rVV10, the best at each charge that the defect held. A relaxation stops, often at its first step in the second functional, once it is predicted to gain under 4 meV more in the first or 8 meV in the second, and that gain is counted. One that runs out of steps may have up to 50 meV left. The size correction (after Kumagai and Oba) uses a static permittivity of over 200.", "Only the nearest neighbours are listed, so longer bonds may be left out.", "A shallow level's depth isn't the hybrid's own, since the model takes its mass and permittivity from the study in r²SCAN.", "The remaining notes are on the crystal's structure and ground state.", "The ground state's two gaps alone don't show whether spin–orbit coupling has inverted the bands.", "Without spin–orbit coupling, the gap in r²SCAN+rVV10 of a compound of Pb, Bi or Po can be far wider than the real one, as it is in PbTe and Bi₂Te₃.", "With spin–orbit coupling a gap in r²SCAN+rVV10 is usually too narrow, unless the bands are inverted, so it needn't be nearer the real one than the gap without."], "caution": "Some of these results are doubtful; see the notes after them.", "values": {"host_band_gap_eV": 1.15, "stable_charges": [1, 0], "transition_levels": [{"charges": "+1/0", "above_valence_band_eV": 1.15, "below_conduction_band_eV": 0.0, "kind": "shallow donor"}]}, "structure": {"cell": {"a": 6.491}, "sites": [["Pb", "4a", 0, 0, 0], ["Te", "4b", 0.5, 0.5, 0.5]], "relaxed_in": "r²SCAN+rVV10", "starting_structure": "a calculated one from the Materials Project"}, "ground_state": {"method": "r²SCAN+rVV10", "program": "our DFT code", "energy_above_hull_meV_per_atom": 0, "magnetic_order": "none"}, "notes_on_the_results": {"notes": ["VASP then ran HSE06 on two of the defect's structures and on the perfect cell, with the atoms held. Those are the states that were stable in r²SCAN or might become so, and the hybrid hasn't tested any other charge. The valence-band top is the perfect cell's highest level, moved by r²SCAN's step from its k-point to the true top, and the gap of 1.1 eV is HSE06's by our DFT code. These values leave out spin–orbit coupling, which narrows the ground state's gap by 0.93 eV.", "As the Fermi level rises through the gap, the defect's charge goes from +1 to 0. (+1/0) is shallow: no deeper state of its electron was found, and a hydrogen-like model with a calculated band mass of 0.18 free-electron masses binds it by under 0.01 eV. No negative state was found to be stable in the gap.", "Counting from the valence-band top, the study from r²SCAN+rVV10's energies, in the same gap, has (+1/0) shallow, under 0.01 eV from the conduction-band bottom by a hydrogen-like model.", "At a charge of +1, it has 6 Pb at 3.41 Å, where Te had 6 Pb at 3.25 Å.", "In HSE06 some of the charge is in a band at a charge of 0, so that state is left out.", "At a charge of −1 the extra electrons spread widely from each of the search's usual starting structures that settled in PBEsol, whose conduction band lies too low. So three distorted starting structures were relaxed again at a k-point where that band lies 0.48 eV higher. None gave a settled structure with those electrons localised in the gap. A DX centre isn't ruled out.", "These further numbers aren't settled. A state at a charge of 0 isn't counted, since some of the charge is in a band. If it is counted, then by HSE06's own states, at +1 and 0, (+1/0) lies 0.15 eV inside the conduction band. The energy of so spread an electron depends on the cell. At its one k-point, the perfect crystal's lowest empty level lies 0.28 eV above the conduction-band bottom, and the electron gains up to 0.07 eV by exchange with itself.", "The remaining notes are on the crystal's structure and ground state.", "The crystal's relaxation moved far from the starting structure.", "The crystal's relaxation began in space group Pnma with 8 atoms in the primitive cell, and ended within 0.03 Å of the higher symmetry of space group Fm-3m."]}, "run_times": {"this_property": ["Our DFT code, r²SCAN single point, 2 runs (2 atoms): 3 s (8×8×8 k-mesh) and 6 s (5×5×5 k-mesh) on 4 vCPUs (Intel Xeon).", "Our DFT code, r²SCAN single point with band energies, 3 runs (2 atoms): from 3 s (5×5×5 k-mesh, bands at 47 k-points) to 6 s (5×5×5 k-mesh, bands at 13 k-points) on 4 vCPUs, summing to 13 s.", "Our DFT code, HSE06 single point with band energies (2 atoms, 6×6×6 k-mesh, bands at 1 k-point): 8 s on 16 vCPUs (AMD EPYC).", "Our DFT code, r²SCAN DFPT Γ-point phonons, permittivity and Born charges with their ground state (2 atoms, 7×7×7 k-mesh, 11×11×11 k-mesh for the density and further k-points of its own for the field's response): 46 s on 4 vCPUs (AMD EPYC).", "Our DFT code, r²SCAN DFPT Γ-point phonons with their ground state (2 atoms, 11×11×11 k-mesh): 12 s on 4 vCPUs (AMD EPYC).", "pydefect, finite-size charge corrections, 9 runs: 2 to 4 s each on 4 vCPUs (AMD EPYC), summing to 28 s.", "Its runs, timed or not, include those on the perfect crystal, and the semilocal search for the defect's structures."]}}